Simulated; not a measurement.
{"material": "amorphous SiO₂/largely crystalline HfO₂ with an oxide layer of 50% C and 50% Sr", "family": "dipole layers between amorphous silica and largely crystalline hafnia", "design": {"dopant": "C", "codopant": "Sr", "share": 50}, "added_cations_1e14_per_cm2": {"C": 3.63, "Sr": 3.63}, "method": "Learned potentials made this structure. NEP89 quenched the two films, and PET-MAD relaxed them, and then, with every mass set to 25 u, melted the middle of the stack at 5000 K, held it at 3200 K for 4.5 ps, cooled it to 1400 K in 9 ps and then to 100 K, and relaxed it. r²SCAN at 500 eV (PAW, Γ point, dipole correction) then relaxed it for up to 12 steps, towards 0.12 eV/Å. Atoms tagged 0 stayed where the potentials put them, and those tagged 2 moved as one body. The undoped stacks' and crystalline oxides' values were calculated beforehand in the DFT code, with the same PAW files. A threshold shift is the vacuum step of a blank, which is the same stack with a layer of HfO₂, less this stack's. In trials with C alone, no chain of bonds joined the silica to the hafnia in 12 of 16 cells. The shift of such a cell is that of two separate faces with the oxide between them, and not of a bonded gate stack. About half of the carbon was free CO₂.", "check_against_measurements": "This method missed its check: for six elements, differences between mean shifts were 0.32 V off, where 0.25 was allowed and predicting no change gives 0.44. That supports a large change's direction, and not its size. The other quantities are unchecked. No measured shift was compared for C. Measured with Sr alone, in other stacks: the most negative of five caps of unknown dose (Kirsch et al., Applied Physics Letters, 2008), whose shifts were 0.25 to 0.6 V in size (Sivasubramani et al., VLSI Symposium 2007).", "limits": "There is no silicon channel, gate metal or fixed charge, and the layer was put at the interface by hand. The potentials have no explicit long-range electrostatics. PET-MAD's energies favour large dipoles more than r²SCAN's do, so it probably exaggerates differences between layers. The slab's free faces can set its gap. The melt's height is fixed by an assumed volume for each oxide, which the added thickness mostly repeats.", "note": "This is one small glass. Its step scatters from glass to glass by 0.6 to 1.2 V, depending on the layer, so only the mean of many is a prediction. A state's shares are as the DFT code divides it among the atoms, and another division would give other shares.", "zero_of_the_shifts": "The blank only adds HfO₂ to HfO₂, which should shift nothing, yet its vacuum step lies 0.26 ± 0.05 V from that of the stack with no layer, for an unknown cause. So the zero of these shifts is unsure by about that much, and those from the blank were mostly more negative than the measured ones.", "threshold_shift_of_all_cells_V": {"mean": -0.908, "standard_error": 0.102, "cells": 125, "mean_from_the_stack_with_no_layer": -0.639}, "r2SCAN": {"vacuum_step_hafnia_less_silica_eV": 0.065, "slab_gap_eV": 3.781, "highest_filled_state_shares": {"Si": 0.0, "O": 0.95, "Hf": 0.05, "Sr": 0.0, "C": 0.0}, "lowest_empty_state_shares": {"Si": 0.27, "O": 0.66, "Hf": 0.0, "Sr": 0.01, "C": 0.06}, "threshold_shift_V": -1.898, "largest_force_left_eV_per_angstrom": 0.333, "dopants": {"C": {"effective_coordination_number": 2.64, "oxygen_bond_angstrom": 1.251, "share_of_its_oxygens_on_Si": 0.27, "share_of_its_oxygens_on_Hf": 0.27}, "Sr": {"effective_coordination_number": 5.29, "oxygen_bond_angstrom": 2.488, "share_of_its_oxygens_on_Si": 0.5, "share_of_its_oxygens_on_Hf": 0.5}}, "Si_O_Si_bridges": 41, "oxygens_on_one_Si": 14, "O_O_bonds": 0}, "structure_from_the_learned_potentials": {"cell_angstrom": [10.5, 10.5, 30.0], "elements": "Si O O O O Si O Si O O O O O O O O Si O O O O Si Si O Si Si Si Si O O O O O O O O O Si O O O Si Si O O O Si O Si Si Si Si O O Si O O O O O O O Si Si O O Si Si O Si O O Hf O O O Hf O O Hf O Hf Hf Hf O O O Hf Hf Hf O O O O O O O O O O O Hf O Hf Hf O O O Hf Hf O Hf O Hf O O O O O Hf Hf O O O O O Hf O O O O Hf Hf O Hf O O O O O O O Hf Hf O Sr O O C Sr O O C C O O O O O O O C Sr Sr", "tags": "11111001100110100000000001110111011111111100100110011011011010110000000121211111112121121212121212212222112111111121222221222111221221112222122211111111111111111111", "positions_angstrom": [[1.791, 9.34, 11.287], [6.367, 4.412, 11.622], [5.025, 5.734, 16.089], [4.197, 5.853, 10.668], [4.208, 0.448, 10.34], [8.188, 0.898, 6.931], [1.486, 5.811, 5.283], [4.721, 1.871, 10.95], [2.41, 9.249, 17.536], [5.612, 6.841, 7.279], [10.018, 4.666, 8.542], [8.65, 2.966, 11.256], [0.691, 4.583, 14.002], [2.063, 1.444, 7.902], [8.338, 8.856, 12.936], [3.98, 1.221, 5.954], [5.26, 0.381, 6.525], [0.76, 6.857, 7.598], [5.217, 0.581, 8.125], [10.128, 4.132, 6.035], [8.543, 2.496, 7.258], [6.962, 6.324, 8.078], [1.515, 7.2, 6.192], [6.756, 0.891, 6.119], [4.861, 9.972, 9.233], [2.683, 6.377, 10.959], [9.907, 1.917, 11.306], [0.644, 2.945, 13.966], [9.312, 0.175, 5.957], [4.557, 3.291, 10.171], [3.16, 6.862, 16.497], [2.273, 5.809, 12.401], [3.102, 7.544, 6.405], [0.399, 8.937, 11.952], [6.285, 1.77, 11.37], [2.693, 8.015, 11.049], [6.254, 9.401, 9.872], [1.796, 5.77, 13.937], [1.684, 10.194, 9.938], [0.025, 1.626, 9.782], [6.328, 5.375, 9.259], [7.193, 3.045, 12.014], [1.259, 4.335, 5.996], [4.125, 8.691, 8.54], [1.655, 5.81, 9.837], [7.865, 5.227, 7.212], [2.407, 1.551, 6.272], [8.91, 9.07, 10.318], [6.824, 0.787, 16.633], [0.943, 5.465, 8.419], [9.067, 4.085, 7.291], [7.744, 9.159, 9.24], [7.17, 2.792, 13.569], [0.387, 9.993, 7.822], [9.327, 9.383, 11.856], [10.107, 2.236, 14.965], [1.448, 0.438, 5.576], [9.3, 0.553, 11.94], [3.746, 1.741, 12.323], [7.754, 7.709, 8.51], [0.509, 2.48, 12.396], [8.077, 10.421, 8.277], [5.353, 4.757, 10.39], [2.108, 3.058, 16.325], [0.643, 8.482, 5.639], [5.111, 9.277, 6.2], [0.287, 9.986, 6.198], [4.492, 8.036, 7.083], [2.027, 2.975, 5.538], [0.948, 0.635, 8.823], [1.867, 4.512, 7.499], [3.283, 5.407, 14.752], [8.427, 9.646, 23.179], [6.993, 2.255, 17.354], [4.547, 9.639, 24.665], [2.796, 7.4, 19.477], [9.911, 0.694, 20.401], [8.915, 2.554, 20.852], [9.332, 0.64, 18.493], [1.57, 5.566, 18.564], [5.925, 2.722, 20.929], [7.224, 9.569, 19.293], [0.593, 0.884, 24.276], [2.306, 9.682, 19.507], [7.312, 0.897, 22.896], [8.551, 6.084, 21.119], [8.567, 4.411, 18.932], [5.844, 0.892, 24.29], [1.3, 8.089, 16.309], [3.184, 6.13, 23.185], [8.339, 7.888, 19.006], [1.738, 9.632, 24.703], [3.769, 6.136, 21.023], [4.547, 6.134, 24.667], [0.816, 3.773, 19.416], [1.739, 6.129, 24.704], [5.719, 1.019, 15.484], [6.992, 6.146, 24.717], [1.742, 2.631, 24.703], [0.484, 9.22, 20.152], [4.597, 4.389, 22.702], [0.595, 7.882, 24.28], [4.593, 0.887, 22.704], [0.594, 4.382, 24.279], [2.465, 2.505, 19.042], [6.898, 0.961, 19.719], [4.55, 2.641, 24.658], [3.36, 9.848, 21.119], [7.257, 2.889, 19.291], [9.638, 7.737, 20.513], [0.432, 6.178, 20.168], [5.001, 0.744, 20.667], [4.999, 6.989, 19.392], [9.746, 4.492, 20.508], [9.84, 0.896, 22.692], [5.9, 4.324, 19.006], [9.844, 7.891, 22.696], [4.597, 7.882, 22.707], [9.797, 9.646, 24.65], [5.844, 4.392, 24.292], [8.43, 6.145, 23.185], [3.757, 0.822, 18.97], [7.315, 7.894, 22.899], [6.993, 2.643, 24.712], [6.99, 9.643, 24.709], [8.626, 9.654, 20.99], [4.644, 4.234, 20.556], [8.191, 0.393, 15.863], [2.066, 0.882, 22.888], [9.798, 6.14, 24.658], [1.303, 1.052, 19.888], [8.428, 2.646, 23.181], [3.183, 9.633, 23.186], [5.752, 9.4, 20.46], [10.016, 0.877, 16.513], [1.317, 1.866, 17.198], [9.842, 4.394, 22.696], [2.07, 7.881, 22.895], [7.314, 4.399, 22.901], [2.066, 4.382, 22.89], [3.37, 2.636, 20.936], [9.8, 2.642, 24.652], [5.846, 7.889, 24.294], [3.182, 2.634, 23.181], [1.286, 7.153, 14.519], [7.077, 0.244, 13.558], [8.222, 5.828, 13.821], [2.435, 10.402, 12.424], [3.835, 6.032, 15.821], [5.611, 3.414, 15.345], [0.326, 9.767, 15.875], [6.339, 10.006, 17.517], [3.901, 6.903, 19.948], [8.807, 6.03, 12.838], [3.59, 2.781, 16.913], [3.236, 4.458, 19.069], [4.427, 10.382, 13.39], [0.47, 6.956, 17.59], [9.397, 6.175, 11.852], [2.11, 2.627, 14.726], [1.528, 4.47, 16.811], [3.58, 0.456, 12.722], [6.936, 6.174, 18.056], [3.691, 0.349, 16.42]]}, "structure_after_r2SCAN": {"cell_angstrom": [10.5, 10.5, 30.0], "elements": "Si O O O O Si O Si O O O O O O O O Si O O O O Si Si O Si Si Si Si O O O O O O O O O Si O O O Si Si O O O Si O Si Si Si Si O O Si O O O O O O O Si Si O O Si Si O Si O O Hf O O O Hf O O Hf O Hf Hf Hf O O O Hf Hf Hf O O O O O O O O O O O Hf O Hf Hf O O O Hf Hf O Hf O Hf O O O O O Hf Hf O O O O O Hf O O O O Hf Hf O Hf O O O O O O O Hf Hf O Sr O O C Sr O O C C O O O O O O O C Sr Sr", "tags": "11111001100110100000000001110111011111111100100110011011011010110000000121211111112121121212121212212222112111111121222221222111221221112222122211111111111111111111", "positions_angstrom": [[1.787, 9.333, 11.287], [6.347, 4.433, 11.604], [4.967, 5.639, 16.01], [4.201, 5.876, 10.624], [4.212, 0.464, 10.319], [8.188, 0.898, 6.931], [1.486, 5.811, 5.283], [4.71, 1.887, 10.948], [2.329, 9.102, 17.44], [5.612, 6.841, 7.279], [10.018, 4.666, 8.542], [8.62, 2.952, 11.189], [0.662, 4.498, 13.942], [2.063, 1.444, 7.902], [8.345, 8.822, 12.926], [3.98, 1.221, 5.954], [5.26, 0.381, 6.525], [0.76, 6.857, 7.598], [5.217, 0.581, 8.125], [10.128, 4.132, 6.035], [8.543, 2.496, 7.258], [6.962, 6.324, 8.078], [1.515, 7.2, 6.192], [6.756, 0.891, 6.119], [4.861, 9.972, 9.233], [2.687, 6.375, 10.944], [9.871, 1.899, 11.254], [0.622, 2.86, 13.901], [9.312, 0.175, 5.957], [4.544, 3.3, 10.153], [3.082, 6.728, 16.434], [2.259, 5.741, 12.341], [3.102, 7.544, 6.405], [0.394, 8.915, 11.928], [6.271, 1.804, 11.374], [2.693, 8.011, 11.041], [6.258, 9.404, 9.868], [1.766, 5.68, 13.874], [1.686, 10.2, 9.939], [-0.007, 1.622, 9.728], [6.327, 5.365, 9.239], [7.193, 3.085, 11.997], [1.259, 4.335, 5.996], [4.125, 8.691, 8.54], [1.658, 5.818, 9.817], [7.865, 5.227, 7.212], [2.407, 1.551, 6.272], [8.918, 9.032, 10.302], [6.83, 0.637, 16.494], [0.943, 5.465, 8.419], [9.067, 4.085, 7.291], [7.748, 9.156, 9.241], [7.218, 2.868, 13.554], [0.387, 9.993, 7.822], [9.325, 9.353, 11.845], [10.078, 2.143, 14.879], [1.448, 0.438, 5.576], [9.269, 0.526, 11.871], [3.732, 1.725, 12.304], [7.754, 7.709, 8.51], [0.487, 2.437, 12.315], [8.077, 10.421, 8.277], [5.343, 4.764, 10.374], [2.129, 2.852, 16.213], [0.643, 8.482, 5.639], [5.111, 9.277, 6.2], [0.287, 9.986, 6.198], [4.492, 8.036, 7.083], [2.027, 2.975, 5.538], [0.948, 0.635, 8.823], [1.867, 4.512, 7.499], [3.236, 5.309, 14.671], [8.374, 9.429, 23.063], [6.988, 2.078, 17.253], [4.493, 9.422, 24.549], [2.779, 7.228, 19.328], [9.856, 0.484, 20.311], [8.864, 2.352, 20.756], [9.301, 0.526, 18.385], [1.547, 5.382, 18.45], [5.866, 2.518, 20.812], [7.154, 9.368, 19.168], [0.539, 0.668, 24.16], [2.237, 9.49, 19.418], [7.259, 0.68, 22.78], [8.503, 5.874, 20.993], [8.561, 4.182, 18.821], [5.791, 0.675, 24.174], [1.219, 7.949, 16.241], [3.131, 5.913, 23.069], [8.293, 7.701, 18.876], [1.684, 9.415, 24.588], [3.579, 5.904, 20.922], [4.494, 5.917, 24.551], [0.796, 3.594, 19.31], [1.686, 5.913, 24.588], [5.724, 0.908, 15.346], [6.939, 5.929, 24.602], [1.689, 2.414, 24.587], [0.411, 9.031, 20.043], [4.544, 4.173, 22.586], [0.542, 7.666, 24.164], [4.54, 0.67, 22.588], [0.541, 4.166, 24.163], [2.404, 2.318, 18.965], [6.844, 0.747, 19.622], [4.496, 2.425, 24.543], [3.3, 9.65, 21.009], [7.239, 2.676, 19.21], [9.573, 7.534, 20.4], [0.376, 5.993, 20.035], [4.939, 0.549, 20.556], [4.964, 6.663, 19.379], [9.719, 4.294, 20.406], [9.786, 0.68, 22.576], [5.892, 4.109, 18.887], [9.791, 7.674, 22.581], [4.544, 7.665, 22.591], [9.744, 9.429, 24.534], [5.79, 4.175, 24.176], [8.377, 5.929, 23.069], [3.702, 0.626, 18.873], [7.262, 7.677, 22.783], [6.939, 2.426, 24.596], [6.936, 9.427, 24.593], [8.543, 9.445, 20.86], [4.616, 4.06, 20.43], [8.185, 0.263, 15.713], [2.013, 0.665, 22.772], [9.745, 5.924, 24.542], [1.242, 0.863, 19.801], [8.375, 2.43, 23.065], [3.13, 9.416, 23.07], [5.637, 9.174, 20.257], [9.994, 0.752, 16.427], [1.327, 1.665, 17.076], [9.788, 4.177, 22.58], [2.017, 7.664, 22.779], [7.261, 4.182, 22.785], [2.013, 4.165, 22.774], [3.332, 2.445, 20.819], [9.747, 2.425, 24.536], [5.792, 7.673, 24.178], [3.129, 2.417, 23.065], [1.248, 7.07, 14.424], [7.078, 0.241, 13.456], [7.912, 5.632, 15.338], [2.422, 10.391, 12.421], [3.774, 5.923, 15.747], [5.633, 3.31, 15.424], [0.217, 9.606, 15.809], [6.311, 9.857, 17.358], [3.827, 6.67, 19.87], [8.289, 5.682, 14.228], [3.614, 2.57, 16.769], [3.217, 4.248, 18.933], [4.493, 10.301, 13.195], [0.416, 6.751, 17.47], [8.639, 5.722, 13.131], [2.089, 2.502, 14.6], [1.548, 4.261, 16.711], [3.597, 0.419, 12.654], [6.974, 5.949, 17.932], [3.821, 0.111, 16.472]]}, "run_times": ["melt and quench of 2 cells with the learned potential PET-MAD, 64 runs (164 atoms): 3,120 to 6,365 s each on 4 vCPUs (AMD EPYC, Intel Xeon).", "r²SCAN relaxation, 126 runs (164 atoms): 110 to 1,113 s each on 16 vCPUs (AMD EPYC, Intel Xeon).", "HSE06 single point, 4 runs (164 atoms): 417 to 576 s each on 16 vCPUs (AMD EPYC)."]}